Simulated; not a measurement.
{"formula": "Ni3S4", "space_group": "Fd-3m", "property": "relaxed structure and ground state", "method": {"name": "r²SCAN+rVV10", "program": "dft", "in_general": "The crystal is relaxed with density functional theory in a plane-wave PAW code, using r²SCAN+rVV10, with spin. That is r²SCAN, a meta-GGA functional, with the nonlocal rVV10 term for dispersion forces. DFT starts from a learned potential's guess (PET-MAD or PET-OMat) where that lies near the starting structure, and from the starting structure too where the guess goes far. A few collinear magnetic orders are tried wherever a moment survives, and the relaxation keeps the starting symmetry unless such an order lowers it. All this is at 0 K, for perfectly ordered crystals, without zero-point energy, spin–orbit coupling or a Hubbard U.", "caveats": ["In our tests, without rVV10, r²SCAN made most magnetic metals' net moments too large, a few by over half. A weak moment can be several times too large, and even a large one may not be real.", "The ground state's runs didn't search the filling of the open d or f shell, so a state of lower energy, perhaps with a gap, may have been missed."]}, "notes": ["In our tests, without rVV10, r²SCAN made most magnetic metals' net moments too large, a few by over half. A weak moment can be several times too large, and even a large one may not be real."], "values": {"volume_Å3_per_atom": 14.74, "density_g_per_cm3": 4.9, "formation_energy_eV_per_atom": -0.506, "cohesive_energy_eV_per_atom": 4.37, "band_gap_eV": 0.0, "magnetic_order": "ferrimagnetic", "net_spin_moment_μB_per_formula_unit": 0.27, "largest_atomic_spin_moment_μB": 0.37}, "structure": {"origin_choice": 2, "cell": {"a": 9.38}, "sites": [["Ni", "8a", 0.125, 0.125, 0.125], ["Ni", "16d", 0.5, 0.5, 0.5], ["S", "32e", 0.2581, 0.2581, 0.2581]], "relaxed_in": "r²SCAN+rVV10", "starting_structure": "a measured one from the Crystallography Open Database", "before_relaxation": {"space_group": "Fd-3m", "origin_choice": 2, "cell": {"a": 9.457}, "sites": [["Ni", "8a", 0.125, 0.125, 0.125], ["Ni", "16d", 0.5, 0.5, 0.5], ["S", "32e", 0.26, 0.26, 0.26]]}}, "measured": ["Measured at an unlisted temperature: a = 9.457 Å (Arkiv for Mineralogi och Geologi 24, 1, 1947; COD 9009863). Cells that old were often given in kX units, and so may be 0.2% too short. The relaxed volume is 2.4% smaller. In the measured cell, the relaxed fractional coordinates put every atom within 0.04 Å of its measured place."], "notes_on_the_results": {"notes": ["Relaxed Ni₃S₄: space group Fd-3m, 14 atoms in the primitive cell, 14.74 Å³ per atom, 4.90 g/cm³", "Neighbours: Ni1 has 4 S at 2.16 Å [NiS₄ tetrahedron]. Ni2 has 6 S at 2.27 Å [NiS₆ octahedron, angles 86 to 94°]. S has 4 Ni (1 at 2.16 and 3 at 2.27 Å). The shortest Ni–Ni distance is 3.32 Å.", "Formation energy: −0.506 eV per atom, from ferromagnetic fcc Ni (space group Fm-3m) and orthorhombic S₈ (space group Fddd).", "Cohesive energy: 4.37 eV per atom, from free atoms. The elements' own are Ni 4.91, S 3.08. The calculated values leave out spin–orbit coupling, which lowers the cohesive energy of this crystal by 0.05 eV per atom, to 4.32. That estimate has only the changes in the elements' own cohesive energies.", "Magnetism: ferrimagnetic, with a net moment of 0.27 μB per formula unit (μ₀M = 0.031 T). Spins are parallel out to 3.32 Å, and opposed in all of the Ni1–Ni2 pairs at 3.89 Å and in none of the Ni1–Ni1 pairs at 4.06 Å. The moments within atomic spheres, whose radii are about 0.4 of each atom's shortest bond and so grow with it, are Ni1 −0.37, Ni2 0.36 μB. DFT often gives a metal weak moments that the real one lacks, so these may not be real.", "This is the lowest state found from 11 collinear starts. On the structure relaxed from parallel spins, rougher runs with fewer k-points give the states these energies in meV per Ni, by the share of pairs that are opposed: this order (all of Ni1–Ni2 at 3.89 Å and none of Ni2–Ni2 at 6.63 Å), 0; half of Ni2–Ni2 at 6.63 Å (0.3 μB on only 1/6 of the Ni), +6.5; no moments, +6.8. Some spins of a parallel start turned over by themselves, so there is no relaxed parallel state to compare with.", "Band gap (r²SCAN+rVV10): none, so it is a metal. The density of states at the Fermi level, averaged over about 0.1 eV, is 0.41 per eV per atom. Its spin polarisation is 57%, in favour of the majority spin."]}, "run_times": {"this_calculation": ["r²SCAN+rVV10 single point, 4 runs (14 atoms): from 5 s (6×6×6 k-mesh, light settings) to 8 s (6×6×6 k-mesh, spin-polarised, light settings) on 4 vCPUs (AMD EPYC), summing to 29 s.", "r²SCAN+rVV10 single point, 3 runs (spin-polarised): from 6 s (14 atoms, 432 k-points) to 49 s (28 atoms, 108 k-points, light settings) on 16 vCPUs (AMD EPYC), summing to 68 s.", "r²SCAN+rVV10 relaxation (14 atoms, 6×6×6 k-mesh, spin-polarised, 5 steps): 8 s on 16 vCPUs (AMD EPYC).", "r²SCAN+rVV10 single point, 5 runs (14 atoms, 6×6×6 k-mesh, spin-polarised, light settings): 11 to 95 s each on 16 vCPUs (AMD EPYC), summing to 3.6 min.", "r²SCAN+rVV10 single point (14 atoms, 6×6×6 k-mesh, spin-polarised, light settings): 24 s on 4 vCPUs (AMD EPYC).", "r²SCAN+rVV10 single point with band energies (14 atoms, 432 k-points, bands at 45 k-points, spin-polarised): 8 s on 16 vCPUs (AMD EPYC).", "Together these used 84 vCPU-minutes."]}}